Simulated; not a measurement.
{"formula": "PdTeICl", "space_group": "P-1", "property": "one free layer's structure and bands, and the energy to peel it off the crystal", "method": {"name": "r²SCAN+rVV10, with HSE06 for the gap that is marked so", "program": "dft", "known_error": "In our tests its exfoliation energies lay within the wide scatter of measurements for three crystals and 35% under the one measurement for a fourth, the gaps of 11 monolayers were on average a fifth narrower than tunnelling spectra give on a substrate (which itself narrows them), and the ionisation energies of three dichalcogenides were within 0.15 eV of the usual values on a substrate, so that with the narrow gaps their affinities came out 0.4 to 0.6 eV too large, while wide-gap BN's ionisation energy was 1.5 eV too small. Those tests were all without HSE06."}, "notes": ["Here k is in the reciprocal vectors of the layer's cell.", "The layer's other figures leave out spin–orbit coupling.", "The shortest contact between the crystal's layers is I–Cl.", "The layer was relaxed with about 14 Å of vacuum between its images, keeping its symmetry, and wasn't tested for distortions or unstable vibrations. Its cell is converged to about 0.3% by its stress, with any steps made between relaxations in fixed cells.", "The space group and the ground state are the bulk crystal's, as are the sizes of the errors in the later notes, though their warnings about the method hold for the layer too."], "caution": "Some of these results are doubtful; see the notes after them.", "values": {"exfoliation_energy_meV_per_Å2": 18.4, "exfoliation_energy_meV_per_atom": 66, "layer_band_gap_eV": 1.1, "layer_gap_is_direct": null, "layer_least_direct_gap_eV": 1.13, "layer_least_direct_gap_at": "a point near k = (0.11, 0.31)", "layer_band_gap_hse06_eV": 1.58, "layer_band_gap_with_spin_orbit_eV": 1.01, "layer_ionisation_energy_eV": 6.49, "layer_electron_affinity_eV": 5.39, "layer_magnetic_order": "none", "layer_thickness_between_outermost_nuclei_Å": 6.53, "layer_strain_when_freed_percent": {"least": -1.3, "greatest": 0.0}, "layer_spacing_in_the_crystal_Å": 7.64, "shortest_contact_between_layers_Å": 3.57}, "structure": {"free_layer": {"layer_group_in_its_standard_setting": "p-1", "cell": {"a": 4.08, "b": 6.952, "gamma": 93.5}, "columns": ["element", "x", "y", "height_Å"], "atoms": [["Pd", 0.7523, 0.7498, -0.111], ["Pd", 0.2477, 0.2502, 0.111], ["Te", 0.7139, 0.4204, -1.316], ["Te", 0.2861, 0.5796, 1.316], ["I", 0.2097, 0.9468, -1.66], ["I", 0.7903, 0.0532, 1.66], ["Cl", 0.378, 0.5035, -3.267], ["Cl", 0.622, 0.4965, 3.267]], "relaxed_in": "r²SCAN+rVV10"}, "bulk_crystal": {"cell": {"a": 4.097, "b": 7.017, "c": 8.082, "alpha": 71.49, "beta": 84.06, "gamma": 85.8}, "sites": [["Pd", "2i", 0.2456, 0.252, 0.489], ["Te", "2i", 0.3105, 0.9841, 0.3274], ["I", "2i", 0.1815, 0.4803, 0.7116], ["Cl", "2i", 0.3114, 0.8249, 0.9246]], "relaxed_in": "r²SCAN+rVV10", "starting_structure": "a calculated one, made by putting other elements into a structure from the Materials Project or the Crystallography Open Database and relaxing it with the learned potential PET-OMat"}}, "ground_state": {"method": "r²SCAN+rVV10", "program": "dft", "energy_above_hull_meV_per_atom": 15, "magnetic_order": "none"}, "notes_on_the_results": {"notes": ["The layer's gap comes out indirect, with its valence top at k = (0, 0.5) and its conduction bottom at a point near k = (0.15, 0.27), but by under 0.1 eV, too little for the method to settle.", "In HSE06, by the DFT code, at the same positions and without spin–orbit coupling, the layer's gap is 1.58 eV, direct or nearly so. The crystal's gap in HSE06 is 1.08 eV.", "In the DFT code's r²SCAN+rVV10, the layer's gap is 1.01 eV with spin–orbit coupling and 1.10 eV without.", "The remaining notes are on the crystal's structure and ground state.", "In our tests on compounds of Rh, Ir, Pd, Pt or Au with oxygen or a halogen, so narrow a gap in r²SCAN+rVV10 was typically 45 to 65% narrower than HSE06's, which may itself be too wide."]}, "run_times": {"this_property": ["r²SCAN+rVV10 single point, 6 runs (8 atoms, 200 k-points): 9 to 21 s each on 16 vCPUs, summing to 91 s.", "r²SCAN+rVV10 single point, 3 runs (8 atoms, cell with vacuum): from 14 s (15 k-points) to 36 s (40 k-points) on 4 vCPUs (Intel Xeon), summing to 74 s.", "r²SCAN+rVV10 relaxation in a fixed cell, 5 runs (8 atoms, 40 k-points, cell with vacuum): from 8 s (5 steps) to 24 s (6 steps) on 16 vCPUs, summing to 84 s.", "r²SCAN+rVV10 single point with band energies, 4 runs (8 atoms, cell with vacuum): from 20 s (24 k-points, bands at 74 k-points) to 29 s (24 k-points, bands at 83 k-points) on 16 vCPUs (Intel Xeon), summing to 95 s.", "r²SCAN+rVV10 single point with band energies, 2 runs (8 atoms, bands at 15 k-points, cell with vacuum): 27 s (24 k-points) and 36 s (18 k-points) on 4 vCPUs (Intel Xeon).", "HSE06 single point with band energies (8 atoms, 24 k-points, bands at 6 k-points, cell with vacuum): 43 s on 32 vCPUs (Intel Xeon).", "HSE06 single point with band energies (8 atoms, 72 k-points, bands at 5 k-points): 40 s on 16 vCPUs (Intel Xeon).", "HSE06 single point (8 atoms, 72 k-points): 43 s on 16 vCPUs (Intel Xeon).", "r²SCAN+rVV10+SOC single point with band energies (8 atoms, 15 k-points, bands at 16 k-points, cell with vacuum): 15 s on 16 vCPUs (Intel Xeon).", "Together these used 2.2 vCPU-hours."]}}